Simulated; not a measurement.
{"formula": "MgCrRh4In2", "space_group": "P4/mmm", "property": "altermagnetism and spin splitting", "method": {"name": "r²SCAN", "program": "dft", "known_error": "Its classing of a given order agreed with a second analysis for all 137 antiferromagnets in our tests, so it is as sure as the calculated order and structure."}, "notes": ["In the calculated order, spins are opposed in half of the Cr–Cr pairs at 4.43 Å and in 2/3 at 6.26 Å. The real crystal's pattern can be another.", "The remaining notes are on the crystal's structure and ground state.", "r²SCAN puts the magnetic metals Cr, Fe and Co too low in energy beside many of their compounds, so one that has been made can seem unstable, most of all where that element is among its competing phases.", "r²SCAN can give a metal moments that are too large, or that the real one lacks, and can choose the wrong order."], "values": {"is_altermagnet": false, "largest_spin_moment_within_a_sphere_μB": 3.04}, "structure": {"cell": {"a": 4.427, "c": 6.267}, "sites": [["Mg", "1a", 0, 0, 0], ["Cr", "1d", 0.5, 0.5, 0.5], ["Rh", "4i", 0, 0.5, 0.2555], ["In", "1b", 0, 0, 0.5], ["In", "1c", 0.5, 0.5, 0]], "relaxed_in": "r²SCAN", "starting_structure": "a calculated one from the Open Quantum Materials Database"}, "ground_state": {"method": "r²SCAN", "program": "dft", "energy_above_hull_meV_per_atom": 18, "magnetic_order": "antiferromagnetic"}, "notes_on_the_results": {"notes": ["It isn't an altermagnet, since a translation takes one spin's atoms to the other's, which makes the two spins' bands the same at every k-point. None of the orders that were searched is one."]}}